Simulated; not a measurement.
{"formula": "C2H7N3S", "space_group": "P2_1/c", "property": "relaxed structure and formation energy", "method": {"name": "r²SCAN+rVV10", "program": "dft", "known_error": "On molecular and organic crystals with hydrogen in our tests, none with a Hubbard U, it put 14 formation energies 0.1 eV per atom below their measured enthalpies, and made volumes 5% too small, on average. Its competing phases and elements may have used any of our builds. Put on one zero, their energies agreed within 0.13 meV per atom in nine of ten, but about one magnetic run in fifty ended in another state."}, "notes": ["The hull is built from a list of measured and predicted phases of these elements, in the same method. Most of those were relaxed by a learned potential and then loosely by DFT, which in a few left the potential's cell as it was.", "The formation energy leaves out zero-point energy, which matters with so much hydrogen, and in our tests those of compounds rich in N–H bonds lay 0.06 to 0.19 eV per atom below their measured enthalpies.", "The cohesive energy is relative to free atoms, and not to free molecules.", "An organic compound can lie far above the hull and still keep, since its bonds change only over high barriers.", "The groups are judged by their atoms' distances, and leave out bonds to metals.", "A label such as C1 counts that element's sites, in the structure's order.", "The formation energy is relative to graphite, H₂ molecules, N₂ molecules and orthorhombic S₈.", "In a crystal of molecules, the gap in r²SCAN+rVV10 was typically 35 to 45% narrower than by G₀W₀ in our tests."], "structure": {"cell": {"a": 8.546, "b": 5.867, "c": 11.735, "beta": 127.86}, "sites": [["C", "4e", 0.1394, 0.0578, 0.4254], ["C", "4e", 0.3047, 0.6415, 0.8388], ["H", "4e", -0.0166, 0.0388, 0.3786], ["H", "4e", 0.0394, 0.6275, 0.3974], ["H", "4e", 0.1597, 0.2096, 0.3829], ["H", "4e", 0.2283, 0.0736, 0.5428], ["H", "4e", 0.2675, 0.6498, 0.5504], ["H", "4e", 0.3548, 0.5181, 0.3732], ["H", "4e", 0.4533, 0.6487, 0.2955], ["N", "4e", 0.1853, 0.6464, 0.4404], ["N", "4e", 0.2028, 0.6429, 0.8918], ["N", "4e", 0.3806, 0.6606, 0.3383], ["S", "4e", 0.3295, 0.0993, 0.2687]], "relaxed_in": "r²SCAN+rVV10", "before_relaxation": {"source": "a measured one from the Crystallography Open Database", "space_group": "P2_1/c", "cell": {"a": 8.606, "b": 5.94, "c": 12.062, "beta": 126.22}, "sites": [["C", "4e", 0.1466, 0.0598, 0.425], ["C", "4e", 0.3018, 0.6427, 0.8356], ["H", "4e", 0.0116, 0.0467, 0.384], ["H", "4e", 0.074, 0.632, 0.409], ["H", "4e", 0.1681, 0.1892, 0.388], ["H", "4e", 0.2168, 0.0765, 0.5227], ["H", "4e", 0.255, 0.661, 0.534], ["H", "4e", 0.349, 0.542, 0.363], ["H", "4e", 0.428, 0.655, 0.291], ["N", "4e", 0.1951, 0.6517, 0.4444], ["N", "4e", 0.2117, 0.6403, 0.8954], ["N", "4e", 0.3693, 0.6599, 0.3293], ["S", "4e", 0.3243, 0.0923, 0.2651]]}}, "values": {"formation_energy_eV_per_atom": -0.131, "energy_above_hull_meV_per_atom": 158, "cohesive_energy_eV_per_atom": 3.92, "band_gap_eV": 4.1, "gap_is_direct": false, "least_direct_gap_eV": 4.13, "density_g_per_cm3": 1.5, "volume_Å3_per_atom": 8.93, "magnetic_order": "none", "covalent_groups_of_non_metals_per_formula_unit": {"C2H7N3S": 1}, "dimensions_of_bonding": 0, "is_polar": false, "nearest_neighbours_Å": {"H–N": 1.01, "C–H": 1.09, "C–N": 1.33, "C–S": 1.71}, "neighbours": {"C1": "3 H (2 at 1.09 and 1 at 1.10 Å) and 1 N at 1.45 Å", "C2": "2 N at 1.33 and 1.35 Å (117° apart) and 1 S at 1.71 Å", "H1, H3 and H4": "1 C at 1.09 to 1.10 Å", "H2 and H7": "1 N at 1.01 to 1.02 Å, facing 1 S at 2.41 to 2.49 Å (N–H···S 165 to 171°)", "H5 and H6": "1 N at 1.01 to 1.02 Å, facing 1 S at 2.70 Å (N–H···S 123 to 140°)", "N1": "2 H at 1.02 Å (108° apart) and 1 N at 1.41 Å", "N2": "2 C at 1.35 and 1.45 Å and 1 N at 1.41 Å", "N3": "2 H at 1.01 Å (120° apart) and 1 C at 1.33 Å", "S": "1 C at 1.71 Å"}, "lowest_mixture_of_other_formulas": [{"formula": "(NH4)2S", "space_group": "Fm-3m", "share_of_atoms": 0.494, "formation_energy_eV_per_atom": -0.377, "structure_is_from": "OQMD"}, {"formula": "C3H6N6", "space_group": "P2_1/c", "share_of_atoms": 0.321, "formation_energy_eV_per_atom": -0.23}, {"formula": "(NH4)2S5", "space_group": "P2_1/c", "share_of_atoms": 0.096, "formation_energy_eV_per_atom": -0.3, "structure_is_from": "the Materials Project"}, {"formula": "C", "share_of_atoms": 0.09}], "energy_above_that_mixture_meV_per_atom": 158}, "measured": ["The calculation began from the structure of COD 2215450 (doi:10.1107/S1600536807045102).", "Measured: volume 9.46 Å³/atom (200 K, diffraction).", "Measured: volume 9.58 Å³/atom (100 K, diffraction).", "Measured: volume 9.57 Å³/atom (298 K, diffraction)."], "notes_on_the_results": {"notes": ["DFT reaches this structure both by itself and after a learned potential has taken the relaxation's first steps. No distortion of lower symmetry was looked for, except any that an order of spins or orbitals brings, so the crystal may be unstable against one.", "Its volume ends 7% smaller than in the measured structure from which it began. The calculation leaves out thermal and zero-point expansion.", "The strongest bonds, judged by their lengths, form separate C₂H₇N₃S groups, and the shortest contact between those is H–S at 2.41 Å. Between atoms other than H it is N–S at 3.36 Å.", "Another structure of this formula, in space group P2_1/c too, made of separate C₂H₇N₃S molecules whose atoms are bonded differently, lies 4 meV per atom above the crystal, which counts as a tie, and its volume is about 3% larger.", "The relaxed crystal is itself among the listed phases.", "No moments survive from a start with parallel spins.", "The band gap is indirect, from a point near k = (0.49, 0.14, −0.02) to a point near k = (0.3, 0, 0.14). At their nearest, the two edges' k-points lie 0.21 Å⁻¹ apart. The least direct gap lies at a point near k = (0.33, 0.05, 0.13). Here k is in the reciprocal axes of the conventional cell."]}, "run_times": {"relaxation_and_ground_state": ["The learned potential PET-MAD, first guess at the structure, which DFT may not use (52 atoms): 28 s on 4 vCPUs (AMD EPYC).", "r²SCAN+rVV10 single point, 2 runs (52 atoms, 24 k-points, spin-polarised): 8 to 10 s each on 16 vCPUs (AMD EPYC).", "r²SCAN+rVV10 relaxation, 4 runs (52 atoms): from 13 s (18 k-points, 7 steps) to 27 s (24 k-points, 14 steps) on 16 vCPUs (AMD EPYC), summing to 67 s.", "r²SCAN+rVV10 single point with band energies, 4 runs (52 atoms, 24 k-points): from 7 s (bands at 15 k-points) to 17 s (bands at 74 k-points) on 16 vCPUs (AMD EPYC), summing to 44 s.", "Together these used 36 vCPU-minutes."]}}